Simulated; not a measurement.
{"formula": "Ti3CrB4", "space_group": "Pm", "property": "magnetocrystalline anisotropy and orbital moments", "method": {"name": "r²SCAN with spin–orbit coupling, in the projected form, by second variation, summed by tetrahedra", "program": "dft", "known_error": "On 20 ferromagnetic metals in our tests, given their measured structures and orders, it had the measured easy direction for 16 and the anisotropy constant within a factor of two for 10, but another order can reverse its sign. r²SCAN has no unique form for spins that can tilt. On 60 random magnets with small cells, in the DFT code but with smearing, older PAW data and coarser k-meshes, the spin–orbit part in its multicollinear form, which we trust less, differed from the projected form's by a median of 21%, and had the other sign for 6. In the projected form, second variation came within 10% of self-consistent runs for 56 of the 58 of those that had both."}, "notes": ["The anisotropy is for 0 K, and includes the dipolar energy. We haven't tested the orbital moments against measurements.", "An element's sites are numbered as they come in the structure.", "The remaining notes are on the crystal's structure and ground state.", "r²SCAN puts the magnetic metals Cr, Fe and Co too low in energy beside many of their compounds, so one that has been made can seem unstable, most of all where that element is among its competing phases.", "r²SCAN can give a metal moments that are too large, or that the real one lacks, and can choose the wrong order."], "caution": "Some of these results are doubtful; see the notes after them.", "values": {"anisotropy_constant_MJ_per_m3": 0.01, "anisotropy_energy_meV_per_magnetic_atom": 0.005, "easy_axis": "[1 0 0.87]", "hard_axis": "[1 0 −0.65]", "direction_is_clear_of_the_k_point_error": false, "spin_magnetisation_T": 0.08, "orbital_moments_μB": {"spins along [1 0 0.87]": {"Cr": -0.006}, "spins along b": {"Cr": -0.007}}}, "structure": {"cell": {"a": 4.464, "b": 3.006, "c": 5.926, "beta": 91.2}, "sites": [["Ti", "1a", 0, 0, 0], ["Ti", "1a", 0.2567, 0, 0.4888], ["Ti", "1b", 0.5048, 0.5, 0.8437], ["Cr", "1b", 0.7552, 0.5, 0.3492], ["B", "1a", 0.491, 0, 0.1443], ["B", "1a", 0.7731, 0, 0.629], ["B", "1b", 0.2897, 0.5, 0.2002], ["B", "1b", 0.9773, 0.5, 0.692]], "relaxed_in": "r²SCAN", "starting_structure": "a guess, made by putting other elements into another crystal's structure, and relaxing or resizing it with learned potentials"}, "ground_state": {"method": "r²SCAN", "program": "dft", "energy_above_hull_meV_per_atom": 73, "magnetic_order": "ferromagnetic", "kind_of_order_is_decided_in_this_method": false}, "notes_on_the_results": {"notes": ["Spin–orbit coupling is added to the collinear state by second variation. In r²SCAN the spin moments within atomic spheres are Ti1 −0.08, Ti2 −0.06, Cr 0.77 μB.", "The easiest direction comes out as [1 0 0.87]. Spins along b cost 0.0050 meV per magnetic atom more, and along [1 0 −0.65], the hardest, 0.0139. The barrier between the first two is K = 0.010 MJ/m³, to within about 0.050 from the k-points and how they are summed. K is too near its error, so which direction is easier isn't settled.", "In meV per magnetic atom, the energy along b less that along [1 0 0.87] is made of +0.0106 from spin–orbit coupling in second variation with smearing, −0.0023 from removing the smearing and −0.0032 from the dipolar fields between the atoms (without a sample's shape). Half the change in each element's spin–orbit energy is Ti +0.0032, Cr +0.0075, B +0.0001. That splits what two elements cause together equally between them, and would add up to the first part if second order were exact.", "Orbital moments are means over a site's atoms, projected on orthogonalised (Löwdin) atomic orbitals, in second variation, and positive where parallel to the atom's spin.", "The anisotropy field 2|K|/M would be 0.317 T and the hardness 1.41, but no field, magnetic hardness or energy product is given as a value, since K's sign isn't settled.", "The dipolar part is summed over the spin density of the run without spin–orbit coupling. It leaves out each atom's field on itself, taking an atom to be all the points that lie nearest to it. With touching spheres as the atoms, it would be −0.0034 meV per magnetic atom, in place of −0.0032.", "In its projected form, r²SCAN sees the spin density only along the direction that is being tested, so a tilt of the spins away from that direction has no exchange field.", "The finest k-mesh has 3,920 points. The directions' energies are summed on it by tetrahedra, which have no smearing but converge more slowly with the k-mesh. The density, the spin and orbital moments and the elements' shares have a Gaussian smearing of 0.1 eV. The PAW data and the cutoff, of 528 eV, are the defaults of the DFT code.", "The remaining notes are on the crystal's structure and ground state.", "The magnetic order is undecided, since the lowest states are too close to rank with confidence."]}, "run_times": {"this_property": ["r²SCAN single point (8 atoms, 490 k-points, spin-polarised): 35 s on 4 vCPUs (Intel Xeon).", "NumPy and SciPy, dipolar sum over the spin density: 3 s on 4 vCPUs (Intel Xeon).", "r²SCAN single point with force-theorem magnetic anisotropy, continued from the converged state (8 atoms, 490 k-points, 3,920-point k-mesh for the non-self-consistent bands, spin-polarised): 5.3 min on 4 vCPUs (Intel Xeon).", "Together these used 24 vCPU-minutes."]}}